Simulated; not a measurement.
{"formula": "RbBi2", "space_group": "Fd-3m", "property": "relaxed structure and ground state", "method": {"name": "r²SCAN", "program": "VASP 6.6.1", "in_general": "The crystal is relaxed with density functional theory in VASP, a plane-wave PAW code, using r²SCAN, a meta-GGA functional, with spin. DFT starts from a learned potential's guess (PET-MAD or PET-OMat) where that lies near the starting structure, and from the starting structure too where the guess goes far. A few collinear magnetic orders are tried wherever a moment survives, and the relaxation keeps the starting symmetry unless such an order lowers it. All this is at 0 K, for perfectly ordered crystals, without zero-point energy, spin–orbit coupling, a Hubbard U or long-range dispersion forces. VASP gives the energies, forces and stresses, and our own optimiser moves the atoms and the cell, with the stress corrected for the finite cutoff."}, "values": {"volume_Å3_per_atom": 37.18, "density_g_per_cm3": 7.5, "formation_energy_eV_per_atom": -0.367, "cohesive_energy_eV_per_atom": 2.13, "band_gap_eV": 0.0, "magnetic_order": "none"}, "structure": {"origin_choice": 2, "cell": {"a": 9.627}, "sites": [["Rb", "8a", 0.125, 0.125, 0.125], ["Bi", "16d", 0.5, 0.5, 0.5]], "relaxed_in": "r²SCAN", "starting_structure": "a calculated one from the Materials Project", "before_relaxation": {"space_group": "Fd-3m", "origin_choice": 2, "cell": {"a": 9.603}, "sites": [["Rb", "8a", 0.125, 0.125, 0.125], ["Bi", "16d", 0.5, 0.5, 0.5]]}}, "notes_on_the_results": {"notes": ["Relaxed RbBi₂: space group Fd-3m, 6 atoms in the primitive cell, 37.18 Å³ per atom, 7.50 g/cm³", "Neighbours: Rb has 12 Bi at 3.99 Å and 4 Rb at 4.17 Å. Bi has 6 Bi at 3.40 Å and 6 Rb at 3.99 Å.", "Formation energy: −0.367 eV per atom, from bcc Rb (space group Im-3m) and rhombohedral Bi (space group R-3m).", "The final k-mesh (8×8×8) was chosen by PBEsol single points in another DFT code, our DFT code, as the coarsest of those tried that came within 3 meV per atom and 0.03 GPa of a run with 27,000 points. A metal's energy can swing from one mesh to the next, so the next finer ones needn't come as near.", "Magnetism: no moments survive from a start with parallel spins.", "Band gap (r²SCAN): none, so it is a metal. The density of states at the Fermi level, averaged over about 0.1 eV, is 0.40 per eV per atom. It comes from the bands on a denser k-mesh, of about 3,000 points, which leaves it uncertain by about 5%."]}, "run_times": {"this_calculation": ["The learned potential PET-OMat, finite-difference Hessian to precondition DFT's relaxation, 2 runs (6 atoms): 8 to 9 s each on 4 vCPUs (AMD EPYC).", "Our DFT code, PBEsol single point, 5 runs (6 atoms): from 3 s (6×6×6 k-mesh) to 1.9 min (30×30×30 k-mesh) on 4 vCPUs (Intel Xeon), summing to 2.4 min."]}}